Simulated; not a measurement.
{"formula": "Ba3YSb2O9", "space_group": "P-3m1", "property": "plasma frequency and Fermi velocity", "method": {"name": "r²SCAN", "program": "The DFT code and BoltzTraP2 26.3.1", "known_error": "In our tests on 28 metals, its plasma frequencies missed the measured ones by 13% in the median and were mostly too high, most of all in the magnets Fe and FeSn, at 1.7 and 2.6 times the measured."}, "notes": ["BoltzTraP2 interpolated the bands from 306 irreducible k-points. The sums over the Fermi surface are at 300 K, without spin–orbit coupling. The plasma frequency is Drude's, unscreened. All electrons are taken to have one mean free path λ, which isn't calculated. Correlations that make electrons heavier are left out."], "caution": "The crystal's structure or ground state is in some doubt; see the notes after the results.", "structure": {"cell": {"a": 5.985, "c": 7.308}, "sites": [["Ba", "1a", 0, 0, 0], ["Ba", "2d", "1/3", "2/3", 0.3282], ["Y", "1b", 0, 0, 0.5], ["Sb", "2d", "1/3", "2/3", 0.8324], ["O", "3e", 0.5, 0, 0], ["O", "6i", 0.1748, 0.8252, 0.6765]], "relaxed_in": "r²SCAN", "starting_structure": "a calculated one from the Alexandria database"}, "values": {"plasma_frequency_eV": 2.12, "rms_fermi_velocity_1e5_m_per_s": 5.18, "resistivity_times_mean_free_path_1e-16_ohm_m2": 60.9, "lowest_plasma_frequency_eV": 0.55, "highest_plasma_frequency_eV": 2.57, "resistivity_times_mean_free_path_along_best_axis_1e-16_ohm_m2": 42.1, "resistivity_times_mean_free_path_along_worst_axis_1e-16_ohm_m2": 575}, "ground_state": {"method": "r²SCAN", "program": "dft", "energy_above_hull_meV_per_atom": 62, "magnetic_order": "none"}, "notes_on_the_results": {"notes": ["The plasma frequency is 2.57 eV in the ab plane and 0.55 along c, with a root mean square of 2.12. On their own k-mesh, these sums have 0.097 states per eV and atom at the Fermi level.", "The resistivity times λ is 42.1 × 10⁻¹⁶ Ω m² in the ab plane and 575 along c, with a harmonic mean of 60.9.", "The remaining notes are on the crystal's structure and ground state.", "The ground state's Fermi level lies about 1.7 eV above a gap of about 1.5 eV, with 1 electron between them for every 15 atoms.", "By the formula's charges, its Sb has a partly filled s shell, so in the real crystal those ions may split into two valences and open a gap. In our tests BaBiO₃, SrBiO₃ and BiO₂ were metals with one Bi site, but had gaps in lower forms with two."]}, "run_times": {"this_property": ["r²SCAN single point with band energies, 5 runs (15 atoms, 243 k-points): from 9 s (bands at 55 k-points) to 21 s (bands at 320 k-points) on 16 vCPUs (AMD EPYC), summing to 70 s.", "BoltzTraP2, band interpolation and Boltzmann transport, 3 runs (15 atoms, 1 band): from 2 s (55 irreducible k-points) to 3 s (306 irreducible k-points) on 4 vCPUs (AMD EPYC), summing to 7 s.", "Together these used 19 vCPU-minutes."]}}